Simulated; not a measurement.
{"formula": "NiCr2O4", "space_group": "Ima2", "property": "lattice thermal conductivity", "of": {"temperature_K": 300}, "method": {"name": "the phonons' Boltzmann equation with three-phonon, four-phonon and isotope scattering but none by spins, and wave-like tunnelling between branches, on forces from r²SCAN+U", "program": "The DFT code, phono3py 4.13 and FourPhonon 1.3, with our own scripts for the force constants", "known_error": "In our test of r²SCAN near 300 K on 44 crystals that are bonded in three dimensions, it lay typically 13% above single crystals' measured values and 50% above polycrystals', and one in ten was off by a factor of 2. None of those was a metal or a magnet, or held hydrogen."}, "notes": ["The crystal is taken as perfectly ordered, and any mixing of its elements on one kind of site, as in a solid solution, would usually lower the conductivity, and greatly if their masses differ widely.", "The conductivity is a mean over directions, for the perfect lattice as it is at 0 K, whether or not that survives to this temperature.", "The force constants were fitted to the forces in 50 randomly displaced supercells, with Born charges found by perturbation theory with PBEsol+U, on the crystal as relaxed in that, with a U of 2.8 eV on Cr and 6.2 eV on Ni.", "The forces are those of the antiferromagnetic state that was calculated, at 0 K. Heat that the spins carry is left out, and so is their scattering of phonons. That scattering would lower the lattice's part, above all where the spins are disordered. In our test at 300 K, MnF₂, MnO and MnTe, and NiO and Fe₂O₃ with a U, came out at 0.7 to 1.4 times their measured conductivities, but Cr₂O₃ at 3.4 times.", "The strongest bonds set the cubic forces' share, which says little of a loosely held atom.", "The carriers' medians are weighted by the heat that each mode carries, and that of the free path needn't be the product of the other two. These medians follow whichever modes still carry the heat, so more scattering can raise them.", "Branches are counted from the lowest at each wavevector.", "The phonons' mesh has 630 wavevectors, and a listed mode's share of the heat is that of all its equivalent wavevectors together. The modes nearest Γ also stand for the longer waves that the mesh misses, so their shares, and those of the lowest frequencies, depend on the mesh.", "Tunnelling between branches is in the conductivity, and is left out of the shares of the heat and of the medians.", "The grains' walls are taken to scatter every phonon. The values by axis within one grain have the bulk crystal's tunnelling.", "An element's sites are numbered in the order in which the structure lists them.", "The heat capacity and the diffusivity too are the vibrations' alone.", "Wavevectors q are in the reciprocal axes of the conventional cell.", "The remaining notes are on the crystal's structure and ground state.", "In our tests on oxides, the gap in r²SCAN with a U missed measured ones by 0.5 eV on average, and was about as often too wide as too narrow.", "r²SCAN+U can choose the wrong magnetic order, or give one to a crystal that really has none."], "caution": "The crystal's structure or ground state is in some doubt; see the notes after the results.", "structure": {"cell": {"a": 6.063, "b": 8.172, "c": 5.83}, "sites": [["Ni", "4b", 0.25, 0.1336, 0], ["Cr", "4a", 0, 0, 0.4994], ["Cr", "4b", 0.25, 0.7484, 0.2444], ["O", "4b", 0.25, 0.5045, 0.224], ["O", "4b", 0.25, 0.5085, 0.7734], ["O", "8c", 0.0291, 0.7428, 0.9958]], "relaxed_in": "r²SCAN+U (U = 2.4 eV on Ni and 1 eV on Cr)", "starting_structure": "a measured one from the Crystallography Open Database"}, "values": {"conductivity_W_per_m_K": 15, "conductivity_by_axis_W_per_m_K": {"a": 14, "b": 12, "c": 19}, "isotopically_pure_conductivity_W_per_m_K": 15, "conductivity_in_100_nm_grains_W_per_m_K": 9.1, "conductivity_by_axis_within_one_100_nm_grain_W_per_m_K": {"a": 9.3, "b": 7.8, "c": 10}, "frequency_below_which_heat_is_carried_in_100_nm_grains_cm-1": {"50%": 124, "90%": 308}, "percent_of_heat_by_the_lowest_three_branches_in_100_nm_grains": 59, "lattice_thermal_diffusivity_mm2_per_s": 5.0, "isochoric_heat_capacity_MJ_per_m3_K": 2.92, "heat_carriers": {"median_free_path_nm": 42, "median_speed_km_per_s": 3.7, "median_lifetime_ps": 10, "percent_of_heat_capacity_that_carries_half_the_heat": 1.1}, "frequency_below_which_heat_is_carried_cm-1": {"50%": 95, "90%": 265}, "percent_of_heat_by_frequency_cm-1": {"0 to 50": 18, "50 to 100": 35, "100 to 150": 20, "150 to 200": 4, "200 to 250": 9, "250 to 300": 6, "300 to 350": 3, "over 350": 4}, "percent_of_heat_by_branch": {"1": 12, "2": 30, "3": 31, "4": 2, "5": 1, "6": 1, "7 to 42": 23}, "modes_that_carry_the_most_heat": [{"branch": 3, "at": "q = (0, 0, 1/9)", "equivalent_wavevectors": 2, "frequency_cm-1": 49, "speed_km_per_s": 7.6, "lifetime_ps": 100, "percent_of_heat": 5.5}, {"branch": 3, "at": "q = (0, 1/5, 1/9)", "equivalent_wavevectors": 4, "frequency_cm-1": 74, "speed_km_per_s": 7.1, "lifetime_ps": 39, "percent_of_heat": 3.9}, {"branch": 2, "at": "q = (1/7, 0, 1/9)", "equivalent_wavevectors": 4, "frequency_cm-1": 43, "speed_km_per_s": 4.3, "lifetime_ps": 78, "percent_of_heat": 2.9}, {"branch": 2, "at": "q = (0, 0, 1/9)", "equivalent_wavevectors": 2, "frequency_cm-1": 25, "speed_km_per_s": 4.0, "lifetime_ps": 160, "percent_of_heat": 2.4}, {"branch": 3, "at": "q = (1/7, 0, 0)", "equivalent_wavevectors": 2, "frequency_cm-1": 62, "speed_km_per_s": 7.7, "lifetime_ps": 30, "percent_of_heat": 2.2}, {"branch": 3, "at": "q = (1/7, 1/5, 1/9)", "equivalent_wavevectors": 8, "frequency_cm-1": 94, "speed_km_per_s": 6.8, "lifetime_ps": 12, "percent_of_heat": 2.1}, {"branch": 2, "at": "q = (1/7, 1/5, 1/9)", "equivalent_wavevectors": 8, "frequency_cm-1": 53, "speed_km_per_s": 4.1, "lifetime_ps": 34, "percent_of_heat": 2.0}, {"branch": 2, "at": "q = (0, 1/5, 0)", "equivalent_wavevectors": 2, "frequency_cm-1": 33, "speed_km_per_s": 4.0, "lifetime_ps": 84, "percent_of_heat": 1.7}], "heat_capacity_weighted_anharmonic_linewidth_percent_of_frequency": 0.76, "cubic_forces_at_classical_thermal_displacements_percent_of_harmonic": 16, "four_phonon_percent_of_heat_carrying_phonons_scattering": 3, "tunnelling_percent_of_conductivity": 2}, "ground_state": {"method": "r²SCAN+U", "program": "dft", "energy_above_hull_meV_per_atom": 22, "magnetic_order": "antiferromagnetic", "kind_of_order_is_decided_in_this_method": false}, "notes_on_the_results": {"notes": ["The conductivity would be 3% higher without four-phonon scattering, and unchanged in the relaxation-time approximation.", "Our own correction for the longest sound waves, which phono3py's mesh samples poorly, gives 12% of the conductivity.", "Tunnelling isn't calculated again for the mean values without four-phonon scattering, with one isotope of each element and in grains, but is held at 0.35 W/(m K).", "By the fitted force constants, the lowest optical mode at Γ is 182 cm⁻¹, moving the atoms mostly along b, with 94% of its kinetic energy on Ni; and the lowest mode of the waves that double the cell, at q = (1/2, 1/2, 0), is 83 cm⁻¹, with 43% of its kinetic energy on Cr (30% on Cr2 and 13% on Cr1), 29% on Ni and 27% on O (14% on O3).", "A separate calculation of its harmonic spectrum, by frozen waves, found no imaginary mode at its own wavevectors.", "The remaining notes are on the crystal's structure and ground state.", "The crystal's structure is within 0.1 Å of space group Imma.", "The crystal's relaxation began in space group Fd-3m with 14 atoms in the primitive cell, and didn't keep that symmetry.", "The magnetic order is undecided, since the lowest states are too close to rank with confidence.", "In rougher runs, whose k-points may differ, another magnetic order has nearly the lowest one's energy, and a gap in r²SCAN+U that is about 0.5 eV narrower."]}, "run_times": {"this_property": ["Drawing of randomly displaced supercells: 3 s on 4 vCPUs (AMD EPYC).", "r²SCAN+U single point, 54 runs (spin-polarised): from 49 s (84 atoms, 4 k-points) to 11 min (140 atoms, 6 k-points) on 16 vCPUs (AMD EPYC), summing to 2.7 h.", "PBEsol+U single point, 2 runs (28 atoms, spin-polarised): 19 s (36 k-points) and 3.6 min (144 k-points) on 4 vCPUs.", "PBEsol+U relaxation (28 atoms, 36 k-points, spin-polarised, 6 steps): 49 s on 4 vCPUs (AMD EPYC 9R45).", "PBEsol+U single point with band energies (28 atoms, 144 k-points, bands at 73 k-points, spin-polarised): 88 s on 16 vCPUs (Intel Xeon).", "PBEsol+U single point with band energies (28 atoms, 144 k-points, bands at 28 k-points, spin-polarised): 3.1 min on 4 vCPUs (Intel Xeon).", "PBEsol+U DFPT permittivity and Born charges with their ground state (28 atoms, 72 k-points, 288-point k-mesh for the field's response in a reduced basis, spin-polarised): 11 min on 16 vCPUs (AMD EPYC).", "phono3py and FourPhonon, phonon Boltzmann transport with three-phonon scattering and randomly sampled four-phonon processes, after a fit of force constants to given forces (14 atoms, 630 three-phonon q-points): 5.5 min on 16 vCPUs (AMD EPYC).", "Together these used 48 vCPU-hours."]}}